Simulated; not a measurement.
{"formula": "NaOH", "space_group": "P2_1/m", "property": "vacancy", "of": {"defect": "H vacancy", "charge": 0}, "method": {"name": "r²SCAN+rVV10 supercell, relaxed in a fixed cell", "program": "dft", "known_error": "In 25 pure metals the vacancy's energy was 0.3 eV from the measured one on average and up to 1.1 eV off, and five vacancies other than O's in compounds with a gap were 0.2 to 1.1 eV too low; no alloy or metallic compound was checked, and of magnetic compounds only two oxides, whose O vacancies were 0.3 and 0.9 eV too high."}, "notes": ["It is in a supercell of 96 atoms that repeats every 10.3 Å.", "In the compound the chemical potential of H is at most its element's, and wherever it is lower, the vacancy costs less by as much.", "Only the neutral defect was calculated, though in a crystal with a gap a charged one may cost less.", "The remaining notes are on the crystal's structure and ground state.", "The gap in r²SCAN+rVV10 is typically 20 to 30% too narrow, by our tests."], "caution": "Some of these results are doubtful; see the notes after them.", "values": {"formation_energy_with_its_atom_put_in_its_element_eV": 2.59, "the_same_with_no_atom_moved_eV": 2.78, "element_as": "H₂ molecules", "change_of_net_moment_muB": 1.0}, "structure": {"cell": {"a": 3.328, "b": 3.47, "c": 5.14, "beta": 101.31}, "sites": [["Na", "2e", 0.1919, 0.25, 0.301], ["O", "2e", 0.2914, 0.25, 0.758], ["H", "2e", 0.5072, 0.25, 0.9131]], "relaxed_in": "r²SCAN+rVV10", "starting_structure": "a calculated one from the Materials Project"}, "ground_state": {"method": "r²SCAN+rVV10", "program": "dft", "energy_above_hull_meV_per_atom": 10, "magnetic_order": "none"}, "notes_on_the_results": {"notes": ["Another defect let the crystal relax to a form that is 4 meV per atom lower, so the crystal is unstable at 0 K, and these numbers are for the undistorted form.", "Relaxing moves the nearest atom, O, by 0.12 Å inwards. The distances that shorten by 0.4 Å or more, to under 3.6 Å, are 2 H–O from 2.42 to 1.97 Å, 2 H–O from 3.60 to 3.13 Å and 1 H–H from 3.47 to 2.52 Å.", "The crystal's gap in r²SCAN+rVV10 is 4.23 eV, and the vacancy leaves 1.0 empty states in it, about 1.3 eV above the valence band.", "One Na lies 6.9 Å away, about as far as the supercell reaches, yet its bond to one H, which is 5.3 Å from the defect, goes from 2.38 to 2.54 Å. So the distortion may be that of the defect and its copies together, and a lone one's may differ. A learned potential (PET-OMat) finds the crystal itself ready to distort, which may be its own error, so DFT started from the undistorted crystal. Other minima weren't looked for, and one may be lower.", "The remaining notes are on the crystal's structure and ground state.", "The crystal lies 10 meV per atom above another structure of this formula, one from the Materials Project in space group Pbcm."]}, "run_times": {"this_property": ["The learned potential PET-OMat, relaxations of a supercell with a vacancy (95 atoms, 1 defect position): 3.4 min on 16 vCPUs (AMD EPYC).", "r²SCAN+rVV10 relaxation in a fixed cell, 3 runs (9 k-points): from 23 s (96 atoms, 6 steps) to 52 s (95 atoms, spin-polarised, 5 steps) on 16 vCPUs (AMD EPYC), summing to 1.8 min.", "r²SCAN+rVV10 single point, 3 runs (95 atoms, spin-polarised): from 28 s (9 k-points) to 57 s (18 k-points) on 16 vCPUs (AMD EPYC), summing to 1.9 min.", "r²SCAN+rVV10 single point, 2 runs (6 atoms): 6 s (144 k-points) and 6 s (288 k-points) on 4 vCPUs (AMD EPYC).", "Together these used 1.9 vCPU-hours.", "Its runs, timed or not, include those on the perfect crystal, but not any shared ones behind its element's energy."]}}